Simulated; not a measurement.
{"formula": "Hg2CdSe3", "space_group": "Cc", "property": "surface energy and work function", "of": {"face": "(0 1 0)", "terminations": ["HgCdSe2, with HgCdSe2 at 2.16 Å beneath it as cut", "Hg2Se2, with HgCdSe2 at 2.17 Å beneath it as cut"]}, "method": {"name": "r²SCAN+rVV10 on a slab", "program": "dft", "known_error": "In our r²SCAN tests, work functions were 0.2 eV too low on average and up to 0.7 (37 faces of 16 crystals), and five elements' mean surface energies within 21% of measurement; compounds' are untested."}, "notes": ["The surface stress is rough: in our test on one face of a metal, it went from 0.8 to 1.9 N/m with the mesh and the thickness.", "The cut breaks 5.6 Hg–Se (2.66 Å) and 1.9 Cd–Se (2.64 Å) bonds per nm², for the two new faces together.", "The slab's two sides differ, so its energy and stress are their means, and any pair of numbers is in the order of the terminations.", "The slab is bare and stoichiometric. A learned potential (PET-OMat) chose its cut and starting positions, from which r²SCAN+rVV10 relaxed it, with its middle held. A reconstruction may have been missed, and no other thickness was tried.", "The values leave out spin–orbit coupling."], "caution": "Some of these results are doubtful; see the notes after them.", "values": {"mean_surface_energy_J_per_m2": 0.35, "work_function_eV": null, "mean_tensile_surface_stress_averaged_over_directions_N_per_m": 0.3, "outer_atoms_move_out_from_slab_middle_A": [{"Se": 0.2, "Cd": -0.57, "Hg": -0.55}, {"Se": 0.2, "Hg": -0.57}]}, "structure": {"cell": {"a": 7.507, "b": 13.003, "c": 7.514, "beta": 109.53}, "sites": [["Hg", "4a", 0.001, 0.0832, 0.0008], ["Hg", "4a", 0, 0.2505, 0.5], ["Cd", "4a", 0.5001, 0.0833, 0.4993], ["Se", "4a", 0.3737, 0.4163, 0.1246], ["Se", "4a", 0.377, 0.082, 0.1266], ["Se", "4a", 0.3762, 0.249, 0.6243]], "relaxed_in": "r²SCAN+rVV10", "starting_structure": "a calculated one from the Alexandria database", "slab": {"atoms": 24, "thickness_A": 13.0, "surface_cell": {"a": 7.51, "b": 7.51, "gamma": 70.5}}}, "ground_state": {"method": "r²SCAN+rVV10", "program": "dft", "energy_above_hull_meV_per_atom": 20, "magnetic_order": "none"}, "notes_on_the_results": {"notes": ["The crystal has next to no gap, but the slab has one of 0.73 eV, and its Fermi level is taken at the middle of that. So its levels are unreliable, and aren't given as values.", "The atoms of so soft a crystal can stay where the learned potential left them, with forces under the limit, so the outer atoms' moves are unsure.", "Another cut of this face, which the learned potential puts about as low or lower, wasn't calculated to the end or failed a check.", "The remaining notes are on the crystal's structure and ground state.", "The ground state's bands, in r²SCAN+rVV10, touch or overlap only slightly, and that functional can close a real gap."]}, "run_times": {"this_property": ["The learned potential PET-OMat, first guess at the structure, which DFT may not use (12 atoms): 13 s on 4 vCPUs (Intel Xeon).", "The learned potential PET-OMat, screening and relaxations of candidate slabs, 3 runs (at most 112 atoms): from 52 s (1 face) to 4.6 min (15 faces) on 16 vCPUs, summing to 7.9 min.", "r²SCAN+rVV10 relaxation in a fixed cell, 2 runs (24 atoms, 25 k-points, cell with vacuum): 56 s (5 steps) and 85 s (8 steps) on 16 vCPUs (AMD EPYC).", "r²SCAN+rVV10 relaxation in a fixed cell, 2 runs (24 atoms, 25 k-points, cell with vacuum, 7 steps): 7 s each on one H100 GPU.", "r²SCAN+rVV10 single point, 2 runs: 6 s (24 atoms, 64 k-points, cell with vacuum) and 6 s (12 atoms, 704 k-points) on one H100 GPU.", "r²SCAN+rVV10 single point, 2 runs: 6.7 min (24 atoms, 64 k-points, cell with vacuum) and 7.6 min (12 atoms, 640 k-points) on 4 vCPUs (Intel Xeon).", "r²SCAN+rVV10 single point, 2 runs (24 atoms, 64 k-points, cell with vacuum): 83 s each on 16 vCPUs (AMD EPYC).", "r²SCAN+rVV10 single point with band energies (24 atoms, 64 k-points, bands at 20 k-points, cell with vacuum): 3.0 min on 16 vCPUs (Intel Xeon).", "r²SCAN+rVV10 single point with band energies, 2 runs (24 atoms, 64 k-points, bands at 20 k-points, cell with vacuum): 1.8 to 2.1 min each on 16 vCPUs (AMD EPYC).", "r²SCAN+rVV10 relaxation in a fixed cell, 2 runs (48 atoms, 15 k-points, cell with vacuum): 3.2 min (7 steps) and 8.2 min (15 steps) on 16 vCPUs (AMD EPYC).", "r²SCAN+rVV10 single point, 3 runs: from 2.5 min (48 atoms, 40 k-points, cell with vacuum) to 4.1 min (24 atoms, 400 k-points) on 16 vCPUs (AMD EPYC), summing to 9.8 min.", "Together these used 12 vCPU-hours and 27 s of an H100.", "These runs were for 6 cuts of its faces together."]}}